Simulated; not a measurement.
{"formula": "C8H16CuF6N4O4", "space_group": "C2/c", "property": "orbital make-up of the electronic states", "method": {"name": "r²SCAN+rVV10, with Löwdin's projections of the states", "program": "our DFT code", "known_error": "In our tests on 61 crystals, our DFT code and VASP agreed within 0.05 eV on a centre and 1 point on a share nine times in ten, but another choice of orbitals often changes a share by 10 to 60% of itself, and typically moves a centre by 0.1 eV, or by 0.3 for an early metal's d and 0.7 for a metal's p."}, "notes": ["Our DFT code projects the states on free atoms' orbitals, made orthogonal by Löwdin's method, and our own script averages over energy, so counts and shares are approximate.", "A shell's centre is the mean energy of the middle 80% of its filled states, over all its element's atoms, and its marks are the means around their 10% and 90% points. Its count includes its share of the bonds, so a formally empty shell has one too.", "Energies are from the valence-band top, and states are counted down to −12 eV. A shell may have gaps between its marks, so its centre is a mean and needn't be a level. Weight in a distant band can pull a mark far out, and the centre too.", "The shares of the highest filled and the lowest empty state are means over any states that are degenerate with them. Those within 0.3 eV can differ, since a flatter band nearby can outweigh that state.", "The rest of the states lies in shells that aren't named, such as most elements' outer s, or in no orbital, as between the atoms. Most metals' empty p shells aren't projected on, so their neighbours' counts and shares take in part of that weight.", "The remaining notes are on the crystal's structure and ground state.", "Without a U, the gap in r²SCAN+rVV10 of a compound with moments on an open d shell can be several times too narrow.", "r²SCAN+rVV10 can choose the wrong magnetic order, or give one to a crystal that really has none."], "caution": "Some of these results are doubtful; see the notes after them.", "values": {"filled_shells": {"N 2p": {"electrons_per_atom": 4.1, "centre_eV": -6.23, "lower_mark_eV": -9.3, "upper_mark_eV": -2.5}, "H 1s": {"electrons_per_atom": 0.6, "centre_eV": -6.76, "lower_mark_eV": -10.6, "upper_mark_eV": -3.7}, "Cu 3d": {"electrons_per_atom": 9.3, "centre_eV": -2.27, "lower_mark_eV": -4.5, "upper_mark_eV": -0.9}, "C 2p": {"electrons_per_atom": 2.2, "centre_eV": -6.89, "lower_mark_eV": -10.9, "upper_mark_eV": -3.8}, "O 2p": {"electrons_per_atom": 4.7, "centre_eV": -3.96, "lower_mark_eV": -7.6, "upper_mark_eV": -1.8}, "F 2p": {"electrons_per_atom": 5.1, "centre_eV": -7.17, "lower_mark_eV": -10.6, "upper_mark_eV": -5.5}}, "shares_within_0.3_eV_of_the_valence_band_top_percent": {"N 2p": 52, "Cu 3d": 34, "H 1s": 3, "C 2p": 2, "O 2p": 1, "the rest": 8}, "shares_within_0.3_eV_of_the_conduction_band_bottom_percent": {"Cu 3d": 56, "N 2p": 33, "H 1s": 2, "C 2p": 1, "the rest": 8}, "shares_of_the_highest_filled_state_percent": {"N 2p": 52, "Cu 3d": 33, "H 1s": 3, "C 2p": 2, "O 2p": 1, "the rest": 8}, "shares_of_the_lowest_empty_state_percent": {"Cu 3d": 56, "N 2p": 33, "H 1s": 2, "C 2p": 1, "the rest": 8}}, "structure": {"cell": {"a": 16.581, "b": 8.852, "c": 11.147, "beta": 125.73}, "sites": [["N", "8f", 0.06, 0.1592, 0.1555], ["N", "8f", 0.0844, 0.1676, 0.6415], ["H", "8f", 0.0216, 0.3391, 0.938], ["H", "8f", 0.0245, 0.3901, 0.1617], ["H", "8f", 0.0735, 0.2586, 0.4053], ["H", "8f", 0.0758, 0.1178, 0.2524], ["H", "8f", 0.0807, 0.1603, 0.7295], ["H", "8f", 0.0969, 0.4029, 0.6152], ["H", "8f", 0.1253, 0.189, 0.1713], ["H", "8f", 0.1582, 0.1639, 0.6861], ["Cu", "4a", 0, 0, 0], ["C", "8f", 0.0092, 0.288, 0.4044], ["C", "8f", 0.0425, 0.3117, 0.5618], ["C", "8f", 0.1945, 0.0986, 0.0237], ["C", "8f", 0.2206, 0.4976, 0.9581], ["O", "8f", 0.1093, 0.0583, 0.9172], ["O", "8f", 0.2202, 0.1956, 0.12], ["F", "8f", 0.131, 0.4315, 0.8763], ["F", "8f", 0.213, 0.3718, 0.3875], ["F", "8f", 0.2375, 0.4623, 0.5873]], "relaxed_in": "r²SCAN+rVV10", "starting_structure": "a measured one from the Crystallography Open Database"}, "ground_state": {"method": "r²SCAN+rVV10", "program": "our DFT code", "energy_above_hull_meV_per_atom": 220, "magnetic_order": "antiferromagnetic", "kind_of_order_is_decided_in_this_method": false}, "notes_on_the_results": {"notes": ["What a shell has below the lowest energy that is counted, as in the 2s bands of N, O and F, is left out, so its count can be short. That limit may run through a band here, so the marks and centres of H 1s, C 2p and F 2p may depend on it.", "The remaining notes are on the crystal's structure and ground state.", "Its volume ends 8% smaller than in the measured structure from which it began. The calculation leaves out thermal and zero-point expansion.", "The magnetic order is undecided, since the lowest states are too close to rank with confidence.", "The gap depends on the order: in r²SCAN+rVV10 and on the same k-points, another state, with a net moment of 1.0 μB per formula unit, has a gap that is 0.06 eV narrower."]}, "run_times": {"this_property": ["Our DFT code, r²SCAN+rVV10 single point with density of states (78 atoms, 4×4×4 k-mesh, 8×8×8 k-mesh for the density of states, spin-polarised): 18 min on 16 vCPUs (Intel Xeon)."]}}